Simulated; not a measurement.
{"formula": "CaZrV2O8", "space_group": "I-4m2", "property": "band gap", "method": {"name": "HSE06, without phonons or spin–orbit coupling, but for the values that name the coupling", "program": "dft", "known_error": "In our tests on 25 oxides of early transition metals to which it gave 2 to 4 eV, HSE06 missed the measured gap, mostly an edge of absorption, by 0.4 eV on average, and was usually too wide."}, "notes": ["Coordinates of k are in the reciprocal axes of the conventional cell."], "values": {"band_gap_eV": 3.98, "gap_type": "direct", "valence_top_at": "Γ", "conduction_bottom_at": "Γ", "least_direct_gap_eV": 3.98, "band_gap_with_spin_orbit_eV": 3.98}, "structure": {"cell": {"a": 7.011, "c": 6.143}, "sites": [["Ca", "2a", 0, 0, 0], ["Zr", "2c", 0, 0.5, 0.25], ["V", "2b", 0, 0, 0.5], ["V", "2d", 0, 0.5, 0.75], ["O", "8i", 0.1964, 0, 0.6649], ["O", "8i", 0.3219, 0, 0.0612]], "relaxed_in": "r²SCAN", "starting_structure": "a calculated one from the Materials Project"}, "ground_state": {"method": "r²SCAN", "program": "dft", "energy_above_hull_meV_per_atom": 0, "band_gap_eV": 2.89, "magnetic_order": "none"}, "notes_on_the_results": {"notes": ["The valence bands are as high at a point near k = (0, 0, 0.19), to within 0.01 eV.", "Spin–orbit coupling doesn't change the gap in r²SCAN on this structure, and so is taken not to change HSE06's."]}, "run_times": {"this_property": ["HSE06 single point with band energies (12 atoms, 4×4×4 k-mesh, bands at 1 k-point): 14 s on 16 vCPUs (AMD EPYC).", "r²SCAN+SOC single point with band energies (12 atoms, 4×4×4 k-mesh, with a search for the band edges over many further k-points): 16 s on 16 vCPUs (AMD EPYC).", "Together these used 8.0 vCPU-minutes.", "Of these, the runs added for a study of the band edges with spin–orbit coupling (methods run: r²SCAN+SOC) used 4.3 vCPU-minutes.", "A calculation may also rest on runs that weren't added for it."]}}